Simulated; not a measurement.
{"formula": "In2AsP", "space_group": "R3m", "property": "a calculation that gave no result", "of": {"calculation": "a switching path"}, "method": {"name": "a switching path, for the crystal as relaxed in r²SCAN+rVV10", "program": "The DFT code for the ground state"}, "caution": "The crystal's structure or ground state is in some doubt; see the notes after the results.", "structure": {"cell": {"a": 4.23, "c": 20.728}, "sites": [["In", "3a", 0, 0, 0], ["In", "3a", 0, 0, 0.4955], ["As", "3a", 0, 0, 0.6224], ["P", "3a", 0, 0, 0.1231]], "relaxed_in": "r²SCAN+rVV10", "starting_structure": "a calculated one from the Alexandria database"}, "ground_state": {"method": "r²SCAN+rVV10", "program": "dft", "energy_above_hull_meV_per_atom": 6, "magnetic_order": "none"}, "notes_on_the_results": {"notes": ["The polarisation would be the change from a reference, a non-polar structure halfway to the reversed crystal, and each one that DFT was given couldn't be relaxed, or changed too far as it relaxed. The search found only far references, which take a large shear, or a shift of over 1.2 Å for some atom or 0.56 Å as a root mean square. A real crystal may well not switch by so long a route.", "The remaining notes are on the crystal's structure and ground state.", "At its size, the gap in r²SCAN+rVV10 is typically 20 to 40% too narrow, by our tests, and can be under half the real one."]}, "run_times": {"this_calculation": ["The learned potential PET-OMat, screening of polarisation-switching paths (4 atoms, 2 paths): 11 s on 4 vCPUs (AMD EPYC).", "r²SCAN+rVV10 relaxation, 2 runs (4 atoms): 23 s (196 k-points, 16 steps) and 24 s (192 k-points, 13 steps) on 4 vCPUs (AMD EPYC).", "r²SCAN+rVV10 relaxation, 4 runs (4 atoms): from 8 s (500 k-points, 5 steps) to 21 s (2,601 k-points, 5 steps) on 16 vCPUs (AMD EPYC), summing to 50 s.", "Together these used 17 vCPU-minutes."]}}